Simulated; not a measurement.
{"property": "adsorption energy", "adsorbate": "Si(nPr)(OMe)3", "adsorbate_name": "trimethoxy(propyl)silane", "adsorbate_formula": "C6H16O3Si", "surface": "bare TiN(100)", "series": ["Adsorption of Si(nPr)(OMe)3 on the metals, nitrides and oxides that meet in selective deposition, changing the surface"], "definition": "The energy of the slab with one adsorbate, less those of the relaxed clean slab and the free adsorbate, so that a negative one means binding. It has no zero-point, thermal or spin–orbit term.", "method": "Plane-wave PAW DFT, with a dipole correction and Gaussian smearing of 0.2 eV, extrapolated to none. r²SCAN+rVV10 relaxed the slabs at a cutoff of 570 eV with a shifted 2×2 mesh, and their energies are single points with a shifted 3×3 mesh. rev-vdW-DF2 and vdW-DF2 each relaxed the lowest structure and its references again, with no search of its own (so a looser form may be lower in it) and with the slab scaled to its own lattice, at 510 eV (570 for vdW-DF2). The free adsorbate is in a box, at Γ with 0.01 eV of smearing, relaxed from a conformer that the learned potential OrbMol chose. The DFT code's cutoffs are the middle of a smooth edge, and its single points have its search for lower electronic states. The slab's runs have no spin.", "slab": "The slab was cut from the bulk crystal, with 4 atomic layers. The lowest 2 are held at the bulk's places. Its pattern was then repeated in a wider cell. Its cell has 80 Ti and 80 N, and one adsorbate on one side, which is 0.56 per nm².", "search": "The learned potential PET-MAD with D3 and another learned potential proposed poses from 240 starts and 48 further moves. DFT took a few steps in 10 trials, and went on to relax 4. The search was for the whole molecule, and didn't look for its reactions, whose products may lie much lower. Starts were put in contact, so a barrier may lie between the gas and a structure here.", "known_errors": "Against 5 measured energies of small molecules on RuO₂, IrO₂ and TiN, r²SCAN+rVV10 failed our check. It missed them by 0.47 eV on average (41% of their mean), mostly binding too strongly. The other methods' errors in the energies were 31% in rev-vdW-DF2, 17% in vdW-DF2 and 36% in RPBE. None of those adsorbates had Si. Against the RPA on its own structures, on Cu, Ru, Mo and TiN, r²SCAN+rVV10 bound molecules more strongly by 0.42 eV on average (44%, in 38 cases), and atoms and radicals by 0.45 eV (12%, in 17). rev-vdW-DF2 did so by 21% and 13%. In 70 random cases, two searches that were at least as thorough as this one differed by over 0.05 eV in five (by up to 1.2 eV, or about 50%), and in a sixth only one of them found a minimum with the molecule whole. So a lower structure is missed in a few per cent or more. In 25 cases, 1.3 to 2 times the area moved the energy by 0.02 eV on average (1%), and 0.19 at most. On ten metallic faces two more held layers moved CO's and O's energies by 0.06 eV on average (2%), and by 0.13 at most. ", "adsorption_energy_eV": {"r²SCAN+rVV10": -2.28, "rev-vdW-DF2": -1.92, "vdW-DF2": -1.45}, "agreement": "The 3 functionals agree on the sign. They span 0.83 eV, or 36% of r²SCAN+rVV10's value.", "log10_of_the_desorption_rate_per_s": {"about": "Only an estimate, which takes the binding energy for the barrier. Its prefactor of 1e16 per second is assumed, and could be off by two or three powers of ten. Each 0.1 eV of error in the energy is about another, and r²SCAN+rVV10 mostly binds too strongly, so the true rate is probably higher, and may lie outside the range. A reaction may come first.", "150 °C": {"r²SCAN+rVV10": -11, "range_over_the_functionals": [-11, -1]}, "300 °C": {"r²SCAN+rVV10": -4, "range_over_the_functionals": [-4, 3]}}, "in_r²SCAN+rVV10": {"geometry": {"about": "A bond here is a distance within 0.4 Å of the sum of two covalent radii, or 0.3 Å with H.", "binding": "3 of its O are each bonded to 1 Ti of the surface; its Si is bonded to 1 N of the surface.", "bonds_to_the_surface": {"adsorbate O (which had bonds to 1 C and 1 Si) to surface Ti (which had 5 N among its neighbours)": {"ang": [2.07, 2.08, 2.27], "bond_index_ICOBI": [0.37, 0.35, 0.23]}, "adsorbate Si (which had bonds to 1 C and 3 O) to surface N (which had bonds to 5 Ti)": {"ang": [1.78], "bond_index_ICOBI": [0.79]}}, "height_of_its_lowest_O_over_the_outermost_N_and_Ti_ang": 2.04, "its_most_changed_bonds_free_and_adsorbed_ang": {"Si–O": [[1.628, 1.831], [1.643, 1.831], [1.63, 1.708]], "Si–C": [[1.851, 1.896]]}, "largest_move_in_the_slab_but_for_H_ang": {"N": 0.28}, "shortest_distance_to_its_periodic_images_ang": 5.76}, "parts_of_the_energy_eV": {"straining_the_slab": 0.72, "straining_the_adsorbate": 4.07, "between_its_periodic_images_without_the_slab": 0.0, "joining_the_two_in_those_shapes": -7.07}, "rVV10's_term_within_the_whole_eV": -0.9, "bader_charges_e": {"net_on_the_adsorbate's_atoms": -0.01, "at_its_closest_bonds_before_and_after": {"adsorbate Si (which had bonds to 1 C and 3 O)": [3.23, 3.17], "surface N (which had bonds to 5 Ti)": [-1.78, -2.05], "adsorbate O (which had bonds to 1 C and 1 Si)": [-1.42, -1.36], "surface Ti (which had 5 N among its neighbours)": [1.84, 1.93]}}, "dipole_of_the_free_adsorbate_debye": 1.21, "work_function_clean_and_covered_eV": [2.79, 2.47], "d_band_centre_of_the_clean_site_from_the_fermi_level_eV": {"Ti": 0.83}, "other_relaxed_structures": [{"binding": "3 of its O are each bonded to 1 Ti of the surface; its Si is bonded to 1 N of the surface.", "closest_bonds": ["adsorbate O (which had bonds to 1 C and 1 Si) to surface Ti (which had 5 N among its neighbours), 2.07 Å", "adsorbate O (which had bonds to 1 C and 1 Si) to surface Ti (which had 5 N among its neighbours), 2.08 Å"], "energy_from_the_same_zero_eV": -2.23}, {"binding": "2 of its O are each bonded to 1 Ti of the surface.", "closest_bonds": ["adsorbate O (which had bonds to 1 C and 1 Si) to surface Ti (which had 5 N among its neighbours), 2.29 Å", "adsorbate O (which had bonds to 1 C and 1 Si) to surface Ti (which had 5 N among its neighbours), 2.29 Å"], "energy_from_the_same_zero_eV": -1.78}], "structure": {"about": "In Å, from the slab's nearest atom, with z along the outward normal.", "cell_ang": [[13.359, 0.0, 0.0], [0.0, 13.359, 0.0], [0.0, 0.0, 30.0]], "adsorbate": ["Si 0.25 -0.08 1.76", "C -3.32 1.07 3.61", "C -2.22 0.76 2.60", "C -0.92 0.23 3.22", "H -4.23 1.43 3.11", "H -3.59 0.18 4.18", "H -3.00 1.84 4.31", "H -2.61 -0.01 1.91", "H -2.01 1.66 2.02", "H -0.55 0.96 3.94", "H -1.14 -0.68 3.77", "C 0.80 2.66 2.73", "O 0.72 1.68 1.71", "H 1.17 2.23 3.66", "H -0.19 3.11 2.92", "H 1.48 3.45 2.41", "C 2.86 -0.01 2.70", "O 1.86 -0.63 1.90", "H 3.77 -0.61 2.61", "H 3.06 1.01 2.36", "H 2.55 0.01 3.75", "C 0.07 -2.80 2.61", "O -0.36 -1.81 1.70", "H 0.19 -2.38 3.61", "H -0.67 -3.60 2.64", "H 1.04 -3.21 2.29"], "nearest_atoms_of_the_slab": ["N 0.00 0.00 0.00", "Ti -0.65 -2.12 -0.33", "Ti 0.74 2.08 -0.33", "Ti 2.16 -0.73 -0.35", "Ti -2.05 0.68 -0.41", "N -2.65 -1.36 -0.30", "N -1.31 2.67 -0.30", "N 1.41 -2.72 -0.34", "N 2.75 1.32 -0.33", "N 1.39 4.00 -0.25", "N -3.98 1.32 -0.27", "N 4.07 -1.36 -0.26", "N -1.29 -4.04 -0.25", "Ti 0.73 -4.71 -0.44", "Ti -4.65 -0.70 -0.44", "Ti -3.30 3.34 -0.44", "Ti 4.75 0.66 -0.44", "Ti 3.41 3.32 -0.44", "Ti 3.40 -3.38 -0.44", "Ti -0.64 4.67 -0.44", "N 2.72 -5.37 -0.28", "Ti 2.05 5.98 -0.43", "N 5.40 2.66 -0.28"]}}, "as_the_other_functionals_relaxed_it": {"rev-vdW-DF2": {"lattice_longer_by_percent": 0.1, "bond_from_its_O_to_Ti_ang": 2.08}, "vdW-DF2": {"lattice_longer_by_percent": 2.5, "bond_from_its_O_to_Ti_ang": 2.11}}, "orbital_levels_from_the_vacuum_eV": {"about": "An empty level within 1.2 eV of the vacuum is left out.", "r²SCAN+rVV10": {"free_adsorbate": {"highest_filled": -6.64}}}, "runs_below": "They are those on the slab with its adsorbate, and any that ran out of memory. The references' had like inputs, and are left out with their warnings. The first steps were stopped after six on purpose, which the DFT code can call a failure.", "run_times": ["relaxations with a learned potential, and not DFT (186 atoms): 71 s on one shared H100.", "search for poses with the learned potential PET-MAD-S 1.6.0 and D3 (186 atoms): 2,775 s on 16 vCPUs (AMD EPYC).", "run in the DFT code that needed more memory, 7 runs: 225 to 320 s each on 8 vCPUs (AMD EPYC).", "r²SCAN+rVV10 first steps from several poses in the DFT code, 3 runs (186 atoms): 1,064 to 2,218 s each on 16 vCPUs (AMD EPYC).", "r²SCAN+rVV10 relaxation, 4 runs (186 atoms): 204 to 1,195 s each on 16 vCPUs (AMD EPYC).", "r²SCAN+rVV10 single point, 3 runs (186 atoms): 412 to 849 s each on 32 vCPUs (AMD EPYC).", "rev-vdW-DF2 relaxation (186 atoms): 669 s on 16 vCPUs (AMD EPYC).", "rev-vdW-DF2 single point (186 atoms): 141 s on 32 vCPUs (AMD EPYC).", "vdW-DF2 relaxation (186 atoms): 1,318 s on 16 vCPUs (AMD EPYC).", "vdW-DF2 single point (186 atoms): 144 s on 32 vCPUs (AMD EPYC)."]}